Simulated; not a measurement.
{"formula": "WIr2", "space_group": "Pnma", "property": "Bader charges", "method": {"name": "r²SCAN, with Bader's analysis of the density", "program": "our DFT code", "known_error": "In our tests on over 100 crystals, our DFT code's and VASP's mean charges of an element differed by 0.01 e in the median, and by about 0.3 e at most, in perchlorates, where our DFT code's match a calculation with all the electrons."}, "notes": ["A Bader charge is not an oxidation state: in a salt it's usually smaller, and in an alloy it also counts how the atoms share the space.", "Our own script averages the atoms' charges, and gives any maximum of the density on a bond between two like atoms of a non-metal or metalloid to those atoms.", "Electrons between the atoms, as in an electride, count as an atom's unless the density has a maximum there.", "The values leave out spin–orbit coupling."], "values": {"mean_charges_e": {"W": 1.17, "Ir": -0.59}, "mean_basin_volumes_Å3": {"W": 12.4, "Ir": 15.8}}, "structure": {"cell": {"a": 4.801, "b": 4.381, "c": 8.346}, "sites": [["W", "4c", 0.1703, 0.25, 0.1569], ["Ir", "4c", 0.1571, 0.25, 0.8281], ["Ir", "4c", 0.1666, 0.25, 0.4932]], "relaxed_in": "r²SCAN", "starting_structure": "a calculated one from the Alexandria database"}, "ground_state": {"method": "r²SCAN", "program": "our DFT code", "energy_above_hull_meV_per_atom": 0, "magnetic_order": "none"}, "run_times": {"this_property": ["Our DFT code, r²SCAN single point with Bader charges (12 atoms, 500 k-points): 45 s on 4 vCPUs (AMD EPYC)."]}}